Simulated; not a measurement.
{"material": "P2₁ HfZrO₄(001) on Fm-3m TaC(100)", "what": "A dielectric film's permittivity, and the inverse capacitance of its ideal interface, calculated in r²SCAN+rVV10", "check_against_measurements": "The interface capacitance from this method failed its check against measurements, so it is only an ideal, abrupt interface's and shouldn't be taken for a real device's. On six measured capacitors it did worse than guessing, being about 60 m²/F too low for two of amorphous Al₂O₃, for which sapphire stood in, and from 7 too low to 9 too high for the others. The permittivities were far better than guessing, but also missed the bars that were set beforehand: the static one through a few crystals with soft modes, and the electronic one narrowly.", "cell": {"method": "Both lattices are from r²SCAN+rVV10 in VASP, and the electrode is strained to fit the film. This is the pair's smallest fit, whose faces needn't be those that would grow. The learned potential PET-MAD, with D3's dispersion, relaxed 32 placings and chose the endings and how the two lie. r²SCAN+rVV10 in our DFT code then relaxed the stack to 0.01 eV/Å, within any symmetry that it nearly had, and with the electrode's last 3 Å held where that potential left it. The DFT runs have no spin. It wasn't searched for unstable modes, and nothing tests whether the two would react.", "film": {"bulk_lattice_lengths_A": [5.039, 5.06, 5.247], "atoms": 120, "thickness_between_outer_atoms_A": 25.5, "plane_at_the_interface_before_relaxing": "2 O"}, "electrode": {"bulk_lattice_lengths_A": [4.455, 4.455, 4.455], "atoms": 50, "thickness_between_outer_atoms_A": 9.1, "plane_at_the_interface_before_relaxing": "5 Ta and 5 C", "strain_in_the_plane": "+1.6% and +1.2%"}, "shortest_distance_across": "2.08 Å, from the electrode's Ta to the film's O"}, "warnings": ["The film is one ordered cell that stands in for an alloy, and its face is named on that cell's axes."], "definitions": "The permittivity is along the film's normal. For a film of thickness t, 1/C per area is t/(ε ε₀) plus this one interface's inverse capacitance, and a capacitor's other interface adds its own. t counts from where the film would begin if all its atoms had the density of its middle, and each Å by which that plane is moved into the film adds 11.29/ε m²/F. A negative value only means that the film acts thinner than t. The added oxide thickness is the same quantity in Å of SiO₂. The electrode's imperfect screening is included. A small part of that, the Fermi level's rise within its bands, was worked out from its levels outside the program. Here t counts from 1.37 Å above the electrode's highest atom. Our DFT code's own output counts t from the input's dielectric_boundary, midway between the two sides, and lacks that small part, so it prints another value.", "with_relaxed_ions": {"method": "r²SCAN+rVV10, on 4×4 k-points with 0.15 eV of Gaussian smearing. A charged sheet over the film draws in 3×10¹² electrons per cm², and the values come from a straight line through the potential's change in the film. The ions relax in its field, at 0 K, with the film free along its normal and in shear but clamped in its plane. Constant forces cancel those that the first relaxation left.", "program": "Our DFT code (PAW, 500 eV)", "known_error": "The permittivity was a median of 4% from measurements at room temperature, on 39 crystals, but four of the five measured above 30 came out 18 to 110% too high. The inverse capacitance failed its check, and in trials on about 40 stacks a thicker film, a tighter relaxation or an electrode's finer k-mesh moved it by up to 0.8 m²/F, but for one that then fell into another structure.", "warnings": ["Some of these results are doubtful; see the notes after them."], "errors_from_the_lines_bend_and_any_leak_alone": {"permittivity": 0.2, "inverse_capacitance_m2_per_F": 0.08}, "static_permittivity": 19.9, "inverse_interface_capacitance_m2_per_F": 0.1, "added_oxide_thickness_A": 0.0, "notes_on_the_results": {"warnings": ["The gate stack's results may be inaccurate because the permittivity varies by 1.0% near the middle of the film. Use a thicker film of one material."]}}, "with_frozen_ions": {"method": "r²SCAN+rVV10, on 4×4 k-points with 0.15 eV of Gaussian smearing. A charged sheet over the film draws in 3×10¹² electrons per cm², and the values come from a straight line through the potential's change in the film. The ions are frozen.", "program": "Our DFT code (PAW, 500 eV)", "known_error": "The permittivity was 5% too high on average, against 36 measured crystals. This inverse capacitance wasn't compared with measurements. A k-mesh twice as fine moved it by up to 0.3 m²/F on ten electrodes. VASP repeated it within 0.5 on five of the six stacks that had a value in both codes.", "errors_from_the_lines_bend_and_any_leak_alone": {"permittivity": 0.02, "inverse_capacitance_m2_per_F": 0.2}, "electronic_permittivity": 4.79, "inverse_interface_capacitance_m2_per_F": -0.2, "added_oxide_thickness_A": -0.1}, "bulk_crystal": {"method": "The dielectric response of the film's bulk crystal in r²SCAN+rVV10, along the film's normal, at 0 K and in a fixed cell", "program": "our DFT code", "known_error": "Against measurements, the electronic value was 5% too high on average (41 crystals). The static one was a median of 5% off (43), but up to 60% too high where a mode is soft, and over three times too high in rutile.", "pressure_at_this_lattice_GPa": 0.3, "static_permittivity": 19.9, "electronic_permittivity": 4.82}, "structure": {"about": "As relaxed above. The first 120 atoms are the film's.", "cell_in_the_plane_A": [[5.039, 5.06], [-5.039, 5.06]], "symbols": "O O Hf Hf O O O O Zr Zr O O O O Hf Hf O O O O Zr Zr O O O O Hf Hf O O O O Zr Zr O O O O Hf Hf O O O O Zr Zr O O O O Hf Hf O O O O Zr Zr O O O O Hf Hf O O O O Zr Zr O O O O Hf Hf O O O O Zr Zr O O O O Hf Hf O O O O Zr Zr O O O O Hf Hf O O O O Zr Zr O O O O Hf Hf O O O O Zr Zr O O Ta C Ta C Ta C Ta C Ta C Ta C Ta C Ta C Ta C Ta C Ta C Ta C Ta C Ta C Ta C Ta C Ta C Ta C Ta C Ta C Ta C Ta C Ta C Ta C Ta C", "positions_A": "0.04 6.29 42.47; 2.52 3.92 42.28; 1.23 2.51 41.55; 3.84 5.11 41.36; -2.31 6.64 40.67; 0.13 3.79 40.45; 0.12 1.28 39.88; 2.81 4.23 39.56; -1.18 7.60 38.93; 1.23 5.09 38.66; -2.82 6.83 38.04; -0.12 8.87 37.65; -0.16 6.35 37.30; 2.25 4.31 36.88; 1.20 2.54 36.31; 3.88 5.09 35.99; -2.18 6.86 35.43; 0.21 3.82 34.97; 0.21 1.29 34.72; 2.90 4.37 34.22; -1.16 7.60 33.68; 1.20 5.08 33.35; -2.86 6.91 32.81; -0.16 8.88 32.30; -0.18 6.35 32.09; 2.21 4.36 31.58; 1.19 2.55 31.05; 3.89 5.08 30.72; -2.16 6.90 30.19; 0.22 3.82 29.68; 0.22 1.29 29.48; 2.91 4.39 28.96; -1.16 7.61 28.42; 1.20 5.08 28.09; -2.87 6.92 27.55; -0.17 8.88 27.04; -0.18 6.35 26.84; 2.20 4.37 26.32; 1.19 2.55 25.79; 3.89 5.09 25.45; -2.17 6.88 24.92; 0.22 3.82 24.42; 0.21 1.30 24.24; 2.89 4.40 23.67; -1.16 7.61 23.17; 1.18 5.07 22.80; -2.85 6.93 22.23; -0.14 8.91 21.87; -0.24 6.38 21.57; 2.20 4.32 20.92; 1.13 2.56 20.50; 3.96 5.14 20.35; -2.37 6.78 19.39; 0.09 3.82 19.14; 0.15 1.26 19.02; 2.83 3.65 17.22; -0.30 7.85 17.48; 0.99 4.77 17.34; -1.05 5.91 16.99; -4.37 4.56 16.94; 0.04 1.23 42.47; -2.52 3.92 42.28; 1.23 7.57 41.55; -1.20 5.11 41.36; 2.72 6.64 40.67; 0.13 8.85 40.45; 0.12 6.34 39.88; -2.23 4.23 39.56; -1.18 2.54 38.93; -3.81 5.09 38.66; 2.22 6.83 38.04; -0.12 3.81 37.65; -0.16 1.29 37.30; -2.79 4.31 36.88; 1.20 7.61 36.31; -1.16 5.09 35.99; 2.86 6.86 35.43; 0.21 8.88 34.97; 0.21 6.35 34.72; -2.14 4.37 34.22; -1.16 2.54 33.68; -3.84 5.08 33.35; 2.18 6.91 32.81; -0.16 3.82 32.30; -0.18 1.29 32.09; -2.83 4.36 31.58; 1.19 7.61 31.05; -1.15 5.08 30.72; 2.88 6.90 30.19; 0.22 8.88 29.68; 0.22 6.35 29.48; -2.13 4.39 28.96; -1.16 2.55 28.42; -3.84 5.08 28.09; 2.17 6.92 27.56; -0.17 3.82 27.03; -0.18 1.29 26.84; -2.83 4.37 26.33; 1.19 7.62 25.80; -1.13 5.08 25.47; 2.88 6.91 24.93; 0.21 8.88 24.45; 0.22 6.34 24.22; -2.12 4.38 23.72; -1.17 2.56 23.17; -3.79 5.10 22.85; 2.17 6.88 22.27; -0.17 3.83 21.76; -0.17 1.31 21.65; -2.84 4.37 21.08; 1.11 7.62 20.53; -1.19 5.16 20.10; 2.82 6.77 19.70; -0.16 8.77 19.33; 0.32 6.34 19.02; -2.34 4.26 18.49; -1.48 2.53 17.99; -3.25 6.09 17.54; 1.86 6.70 17.05; 0.27 2.69 16.94; 2.92 3.65 6.21; -3.13 6.69 6.00; -3.13 6.69 8.34; -1.11 5.67 8.26; 2.92 3.65 10.52; -3.12 6.69 10.53; -3.13 6.66 12.77; 2.92 3.64 12.73; 2.92 3.70 14.90; -3.12 6.65 15.04; -0.11 2.64 6.21; 3.92 5.67 6.00; 3.93 5.67 8.34; -4.14 4.66 8.26; -0.10 2.64 10.51; 3.93 5.67 10.52; 3.92 5.68 12.72; -0.09 2.64 12.71; -0.12 2.58 14.88; 3.92 5.68 14.95; -1.11 5.68 6.21; -2.12 3.65 6.00; -2.12 3.65 8.34; -0.10 2.64 8.26; -1.11 5.68 10.50; -2.12 3.65 10.52; -2.11 3.62 12.75; -1.11 5.68 12.73; -1.14 5.63 14.91; -2.10 3.66 15.05; -4.14 4.66 6.21; -0.11 7.70 6.00; -0.10 7.70 8.34; 1.91 6.68 8.26; -4.13 4.66 10.51; -0.11 7.70 10.53; -0.10 7.72 12.77; -4.14 4.66 12.70; -4.13 4.65 14.87; -0.12 7.71 15.01; 1.91 6.69 6.21; 0.90 4.66 6.00; 0.90 4.66 8.34; 2.92 3.65 8.26; 1.91 6.69 10.51; 0.90 4.66 10.54; 0.91 4.68 12.79; 1.91 6.68 12.71; 1.96 6.76 14.90; 0.91 4.69 15.06"}, "run_times": ["structure search with the learned potential PET-MAD and D3 (170 atoms): 400 s on 16 vCPUs (Intel Xeon).", "r²SCAN+rVV10 relaxation of the stack in our DFT code (170 atoms): 510 s on 32 vCPUs (AMD EPYC).", "r²SCAN+rVV10 gating of the stack with frozen ions in our DFT code (170 atoms): 946 s on 32 vCPUs (AMD EPYC).", "r²SCAN+rVV10 gating of the stack with relaxed ions in our DFT code (170 atoms): 2,595 s on 60 vCPUs (AMD EPYC).", "r²SCAN+rVV10 dielectric response of the bulk crystal in our DFT code (12 atoms): 72 s on 16 vCPUs (AMD EPYC)."]}